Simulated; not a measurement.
{"formula": "GdN", "space_group": "Fm-3m", "property": "Mössbauer parameters", "of": {"nucleus": "155Gd"}, "method": {"name": "r²SCAN", "program": "dft", "known_error": "In our tests its isomer shifts missed 17 measured ones by 0.02 mm/s on average, of a range of 0.7."}, "notes": ["The parameters are for atoms at rest. Velocities are for the γ ray of 86.5 keV.", "The isomer shift is against a source in SmPd₃, from the density at the nucleus by a straight line that is fitted to the measured shifts of 17 sites. Thirteen of those sites are in closely related silicides, and none is in an oxide.", "The remaining notes are on the crystal's structure and ground state.", "r²SCAN can choose the wrong magnetic order in a metal."], "caution": "The crystal's structure or ground state is in some doubt; see the notes after the results.", "values": {"sites": {"Gd": {"isomer_shift_mm_per_s": 0.43, "quadrupole_coupling_mm_per_s": 0}}}, "structure": {"cell": {"a": 4.974}, "sites": [["Gd", "4a", 0, 0, 0], ["N", "4b", 0.5, 0.5, 0.5]], "relaxed_in": "r²SCAN", "starting_structure": "a measured one from the Crystallography Open Database"}, "ground_state": {"method": "r²SCAN", "program": "dft", "energy_above_hull_meV_per_atom": 0, "magnetic_order": "ferromagnetic"}, "notes_on_the_results": {"notes": ["No hyperfine field is given, since in our tests at Eu and Gd its contact part was 3 to 8 times the whole measured field.", "The remaining notes are on the crystal's structure and ground state.", "The gap depends on the magnetic order: on the k-points of the final runs in r²SCAN, an order with opposed spins at +10.4 meV per Gd has a gap of about 0.4 eV, where the given order has none.", "The ground state's bands, in r²SCAN, touch or overlap only slightly, and that functional can close a real gap."]}, "run_times": {"this_property": ["r²SCAN single point with electric field gradients, 2 runs (2 atoms, spin-polarised): 21 s (23×23×23 k-mesh) and 49 s (32×32×32 k-mesh) on 4 vCPUs (AMD EPYC)."]}}